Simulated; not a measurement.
{"film": "amorphous InGaZnO₄ of low density (5.24 g/cm³)", "defect": "one H in an oxygen vacancy", "method": "Plane-wave PAW DFT in VASP 6.6.1, with the potentials In_d, Ga_d_GW, Zn, O and H, at 450 eV, in a periodic amorphous cell of about 72 metal atoms, made self-consistent at the one k-point (¼, ¼, ¼). Each run begins with a rough one in PBEsol, which in a charged cell gives a BRMIX warning, as it starts from neutral atoms. Every run is a single point at a structure that r²SCAN relaxed in our DFT code, in a cell that a learned potential had quenched. A defect's structure is a minimum from a search about one site. It needn't be the lowest there, nor its charge the stable one. The cell has one defect for about 100 O, and a uniform background cancels any charge. Its O are matched to the perfect film's by the least movement, which also names any vacant site, and a distance from the defect is from the nearest of that site and its H. r²SCAN and LAK are meta-GGAs, and HSE06 is a screened hybrid. A quadrupole coupling, as NMR sees it, is C_Q = eQV_zz/h, where V_zz is the largest principal value in size of the electric field gradient at the nucleus, with the atoms at rest and no spin. η is that tensor's asymmetry, from 0 to 1, and near 1 the sign of C_Q means little. Q is 2.85783 for ²H, −25.58 for ¹⁷O, 772 for ¹¹⁵In, 107 for ⁷¹Ga and 122 for ⁶⁷Zn, in mb (Pyykkö, Mol. Phys. 116, 1328, 2018), the last good to 8%. The cores are frozen, so their polarisation is left out. The atoms described are any H, any hydroxyl's O, the nearest metal to any H on metal and, where electrons are trapped, the nearby metal or pair of metals whose spheres gain most s electrons in r²SCAN. Beside an H, those must also match the metals that hold the electrons in our DFT code. If that leaves no O or no metal, the most changed one is added, which is that within 4 Å whose 1s level the defect moves most, up or down. In, Ga and Zn count as bonded to O within 2.65, 2.35 and 2.5 Å, and to H within 2.45, 2.2 and 2.25, and H to O within 1.3.", "film's_making": "The film is modelled by 8 cubic, periodic and stoichiometric cells of 168 atoms, with no surface and no hydrogen of their own. A learned potential cooled each from a melt, at 10 K/ps from 1,900 to 700 K, in a swollen box that it then released, which left it less dense, with wider voids. r²SCAN relaxed the cells to zero pressure, though a cube keeps a shear stress of about 1 GPa, and aged them: it put a vacancy (neutral, and +2) or a proton at each O, or a hydride beside each metal atom, relaxed, undid that and relaxed again, and kept any form that was over 0.04 eV lower with no O–O or metal–metal bond. A wider search can still find lower ones. A sputtered or ALD film isn't made so, and its structure may differ.", "known_errors": "Against PySCF's r²SCAN with all electrons in 11 small molecules, the gradients at In, Ga and Zn were on average 10 to 12% too small with the usual potentials, and 2 to 4% with semicore ones, which free the next s and p shells. With either they were about 4% too small at O, and 3% too large at H. In four cells of amorphous InGaZnO₄, semicore potentials raised In's by 10%, Ga's by 9% and Zn's by 4%. No value here is corrected for that. In five defects' cells with the usual potentials, a cutoff of 600 eV or four k-points moved an element's in r²SCAN by under 1% on average. No larger cell was tried, and no second code has repeated a film.", "lab_check": "Against seven measured couplings of Zn, Ga and O in crystalline oxides and hydroxides, r²SCAN's median miss was 20%, which misses our bar of 15%, LAK's 20% and HSE06's 18%. r²SCAN's were 20 to 26% too small at three Ga, 43% at the one Zn, and up to 17% too large at three O. With semicore potentials, which we tried afterwards, its median miss was 18%. We found none at In or H, or in a film.", "series": "Quadrupole couplings: single H atoms in oxygen vacancies in amorphous InGaZnO₄ of low density (5.24 g/cm³)", "cell": {"name": "cell 8, site 117", "atoms_with_no_defect": "In24 Ga24 Zn24 O96", "side_Å": 13.34, "film's_density_g/cm³": 5.24}, "charge": "+1", "hydrogen_is": "H on metal", "metals_about_the_vacant_site_in_the_perfect_film": "InZn2", "atoms_within_4_Å_of_the_defect_or_described_below,_by_their_numbers_in_this_cell,_xyz_in_Å": "the vacant site: -0.10 -0.35 0.44; H 167: 0.00 0.00 0.00; Zn 59: -0.73 1.70 0.05; In 4: 1.37 -1.17 -0.49; Zn 62: -1.17 -2.33 1.01; O 89: 0.61 -2.84 0.65; O 123: 0.75 2.44 -0.95; O 134: -2.38 -1.15 1.86; O 102: -2.41 -1.06 -1.37; O 164: 2.69 0.58 -1.20; O 141: -2.72 1.57 -0.26; Zn 67: -3.30 0.34 1.11; O 93: 3.13 -1.18 0.67; O 82: 1.48 -2.01 -2.51; O 86: -1.22 3.13 1.28; In 16: 2.39 2.86 0.20; O 77: -2.28 -3.56 -0.13", "about_this_form": ["The film doesn't go back once this defect is undone, so its changes include a lasting rearrangement."], "nuclei": [{"nucleus": "²H of atom 167", "is": "an H on metal", "neighbours_(and_how_many_O_each_metal_has)": "Zn at 1.85 Å (3 O), In at 1.86 Å (4 O); nearest O at 2.73 and 2.97 Å", "C_Q_MHz": {"r²SCAN": 0.059, "LAK": 0.062, "HSE06": 0.062}, "η": {"r²SCAN": 0.12, "LAK": 0.13, "HSE06": 0.11}}, {"nucleus": "¹⁷O of atom 134", "is": "the most changed O within 4 Å", "neighbours_(and_how_many_O_each_metal_has)": "Zn at 1.90 Å (3 O), Zn at 1.90 Å (3 O), Zn at 1.95 Å (4 O)", "from_the_defect_Å": 2.81, "in_the_perfect_film": "Zn at 1.87 Å (3 O), Zn at 1.92 Å (4 O), Zn at 1.92 Å (4 O)", "moved_from_there_Å": 0.96, "in_the_perfect_film_in_r²SCAN": {"C_Q_MHz": 3.07, "η": 0.2}, "C_Q_MHz": {"r²SCAN": 5.24, "LAK": 5.0, "HSE06": 5.31}, "η": {"r²SCAN": 0.51, "LAK": 0.52, "HSE06": 0.52}}, {"nucleus": "⁶⁷Zn of atom 59", "is": "the nearest metal to an H on metal", "neighbours": "O at 1.93, 1.95 and 2.03 Å; H at 1.85 Å; nearest metal In at 2.96 Å", "from_the_defect_Å": 1.85, "in_the_perfect_film": "O at 1.89, 1.91, 2.00 and 2.31 Å; nearest metal In at 3.05 Å", "moved_from_there_Å": 0.3, "in_the_perfect_film_in_r²SCAN": {"C_Q_MHz": 35.2, "η": 0.91}, "C_Q_MHz": {"r²SCAN": 30.8, "LAK": 31.0, "HSE06": 31.4}, "η": {"r²SCAN": 0.48, "LAK": 0.48, "HSE06": 0.5}}], "other_atoms_within_4_Å": {"columns": "the atom (and its neighbours), its distance from the defect in Å, C_Q in MHz in the perfect film in r²SCAN, the same here in r²SCAN, LAK and HSE06, and η here in r²SCAN", "rows": ["In 4 (4 O and 1 H, was 5 O) 1.86 -77 111 -108 117 0.99", "Zn 62 (3 O) 2.32 53.1 48.7 49.3 49.3 0.54", "O 89 (In2Zn, was In3) 2.59 4.74 6.14 5.61 6.42 0.53", "O 123 (In2Zn) 2.73 6.03 6.22 5.92 6.37 0.28", "O 102 (InGaZn) 2.97 5.07 -4.93 -4.75 -5.11 0.70", "O 164 (InGa2) 3.00 5.36 4.83 4.55 4.98 0.77", "O 141 (InZn3) 3.16 1.69 2.28 2.15 2.31 0.74", "Zn 67 (3 O, was 4 O) 3.34 37.9 49.4 50.2 50.0 0.23", "O 93 (In2Ga) 3.34 3.13 3.56 3.22 3.73 0.18", "O 82 (InGa2) 3.54 6.37 6.07 5.63 6.32 0.14", "O 86 (In2Zn) 3.59 2.58 2.47 2.26 2.59 0.63", "In 16 (4 O) 3.73 -204 -207 -204 -223 0.67", "O 77 (InGaZn2, was InGaZn) 3.91 5.25 3.29 3.03 3.47 0.62"]}, "run_times": ["r²SCAN ground state, with core levels and field gradients, in VASP, 2 runs (168 atoms): 573 to 610 s each on 16 vCPUs (AMD EPYC, Intel Xeon).", "LAK ground state, with core levels and field gradients, in VASP (168 atoms): 688 s on 16 vCPUs (AMD EPYC).", "HSE06 ground state, with core levels and field gradients, in VASP (168 atoms): 2,057 s on 16 vCPUs (Intel Xeon)."]}